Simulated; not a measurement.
{"series": "CHCCCHCHO* → CHCCCHCO* + H*, on the clean faces of conductors", "what_changes": "the face", "about": "These values are gathered from the members' own records, and the series may have further members that aren't given here. A pair of members is compared in the methods that have both. The methods disagree on it if two put it in opposite orders, each by more than any stated margin, and it's otherwise too close to tell if one is within that margin. Signs are counted likewise. A percentage is null where the mean size is within the margin. Agreement between methods doesn't show that they're right.", "quantities": [{"quantity": "the reaction's energy, in eV", "methods_and_checks": ["Plane-wave PAW DFT. rev-vdW-DF2 made the structures and vibrations, from starts that learned potentials proposed, and r²SCAN+rVV10, optB88-vdW and RPBE are single points on those structures. optB88-vdW is close kin to rev-vdW-DF2, so their agreement shows little, and RPBE has no dispersion, so it binds large fragments too weakly. A star marks what is adsorbed. Each fragment is alone in its cell on a clean face, where a film that grows is crowded and rough. Energies are electronic, with no zero-point energy unless they say so. Against 9 binding energies of H, O and small molecules on Ru, Rh and Ir, derived from measurements, the mean absolute error was 0.33 eV (29% of the mean size) in rev-vdW-DF2, 0.49 (43%) in r²SCAN+rVV10, 0.33 (29%) in optB88-vdW and 0.29 (25%) in RPBE. In rev-vdW-DF2, all of them were too strong. RPBE's error is mostly that of NH₃ and two alkanes, which it binds too weakly or not at all. In rev-vdW-DF2, 7 differences between them of over 0.2 eV (0.61 on average) were 25% off, and 100% had the right sign. So rev-vdW-DF2 missed our pass mark (0.2 eV and 25%, with differences under 50% off and 85% right in sign). Trends between faces are barely tested. No measured case had a halogen, a precursor or a large ligand, or was on Mo or a compound."], "members": [{"member": "Ir(100)", "rev-vdW-DF2": -0.3, "r²SCAN+rVV10": -0.33, "optB88-vdW": -0.27, "RPBE": -0.4}, {"member": "Rh(100)", "rev-vdW-DF2": -0.41, "r²SCAN+rVV10": -0.51, "optB88-vdW": -0.32, "RPBE": -0.27}], "agreement": {"margin": 0.05, "all methods but RPBE": {"on_each_member's_sign": {"agree": 2, "disagree": 0}, "on_each_pair's_order": {"agree": 0, "disagree": 0, "too_close_to_tell": 1}}, "all methods": {"on_each_member's_sign": {"agree": 2, "disagree": 0}, "on_each_pair's_order": {"agree": 0, "disagree": 1}}, "r²SCAN+rVV10 against rev-vdW-DF2": {"on_each_member's_sign": {"agree": 2, "disagree": 0}, "on_each_pair's_order": {"agree": 1, "disagree": 0}, "mean_difference": -0.065, "mean_absolute_difference_as_percent_of_the_mean_size": 18.3, "mean_absolute_difference_in_changes_between_members_as_percent_of_their_mean_size": 63.6}, "optB88-vdW against rev-vdW-DF2": {"on_each_member's_sign": {"agree": 2, "disagree": 0}, "on_each_pair's_order": {"agree": 0, "disagree": 0, "too_close_to_tell": 1}, "mean_difference": 0.06, "mean_absolute_difference_as_percent_of_the_mean_size": 16.9, "mean_absolute_difference_in_changes_between_members_as_percent_of_their_mean_size": 54.5}, "RPBE against rev-vdW-DF2": {"on_each_member's_sign": {"agree": 2, "disagree": 0}, "on_each_pair's_order": {"agree": 0, "disagree": 1}, "mean_difference": 0.02, "mean_absolute_difference_as_percent_of_the_mean_size": 33.8, "mean_absolute_difference_in_changes_between_members_as_percent_of_their_mean_size": 218.2}}}, {"quantity": "the barrier, as the rise from the reactants to the highest of them, the top and the products, in eV", "methods_and_checks": ["Plane-wave PAW DFT. rev-vdW-DF2 made the structures and vibrations, from starts that learned potentials proposed, and r²SCAN+rVV10, optB88-vdW and RPBE are single points on those structures. optB88-vdW is close kin to rev-vdW-DF2, so their agreement shows little, and RPBE has no dispersion, so it binds large fragments too weakly. A star marks what is adsorbed. Each fragment is alone in its cell on a clean face, where a film that grows is crowded and rough. Energies are electronic, with no zero-point energy unless they say so. Against 15 barriers of small molecules on Ru, Rh, Ir and NiAl, derived from measurements (three are those of functionals that match molecular beams, one of them RPBE), the mean absolute error was 0.41 eV (46% of the mean size) in rev-vdW-DF2, 0.50 (55%) in r²SCAN+rVV10, 0.35 (39%) in optB88-vdW and 0.16 (18%) in RPBE. On average rev-vdW-DF2 put the 7 from the gas 0.56 eV (77%) too low, the 5 splittings on the surface 0.29 eV (31%) too low and the 3 recombinations 0.28 eV (22%) too high. In rev-vdW-DF2, 29 differences between them of over 0.2 eV (0.87 on average) were 58% off, and 86% had the right sign. So rev-vdW-DF2 missed our pass mark (0.2 eV and 25%, with differences under 50% off and 85% right in sign). RPBE met it. Trends between faces are barely tested. No measured case had a halogen, a precursor or a large ligand, or was on Mo or a silicide."], "members": [{"member": "Ir(100)", "rev-vdW-DF2": 0.64, "r²SCAN+rVV10": 0.7, "optB88-vdW": 0.65, "RPBE": 0.48}, {"member": "Rh(100)", "rev-vdW-DF2": 0.38, "r²SCAN+rVV10": 0.35, "optB88-vdW": 0.48, "RPBE": 0.49}], "agreement": {"margin": 0.05, "all methods but RPBE": {"on_each_member's_sign": {"agree": 2, "disagree": 0}, "on_each_pair's_order": {"agree": 1, "disagree": 0}}, "all methods": {"on_each_member's_sign": {"agree": 2, "disagree": 0}, "on_each_pair's_order": {"agree": 0, "disagree": 0, "too_close_to_tell": 1}}, "r²SCAN+rVV10 against rev-vdW-DF2": {"on_each_member's_sign": {"agree": 2, "disagree": 0}, "on_each_pair's_order": {"agree": 1, "disagree": 0}, "mean_difference": 0.015, "mean_absolute_difference_as_percent_of_the_mean_size": 8.8, "mean_absolute_difference_in_changes_between_members_as_percent_of_their_mean_size": 34.6}, "optB88-vdW against rev-vdW-DF2": {"on_each_member's_sign": {"agree": 2, "disagree": 0}, "on_each_pair's_order": {"agree": 1, "disagree": 0}, "mean_difference": 0.055, "mean_absolute_difference_as_percent_of_the_mean_size": 10.8, "mean_absolute_difference_in_changes_between_members_as_percent_of_their_mean_size": 34.6}, "RPBE against rev-vdW-DF2": {"on_each_member's_sign": {"agree": 2, "disagree": 0}, "on_each_pair's_order": {"agree": 0, "disagree": 0, "too_close_to_tell": 1}, "mean_difference": -0.025, "mean_absolute_difference_as_percent_of_the_mean_size": 26.5, "mean_absolute_difference_in_changes_between_members_as_percent_of_their_mean_size": 103.8}}}]}